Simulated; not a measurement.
{"material": "Fm-3m NdSe(100) on C2/m Ni₃Sn₄(001)", "family": "joints between two conductors", "design": {"substrate": "Ni3Sn4", "film": "NdSe", "fit": 1}, "method": "One abrupt interface between two stoichiometric slabs in vacuum, at 0 K, with the film strained to the substrate. Indices are on the axes of each space group's standard setting. Each crystal was relaxed beforehand in r²SCAN+rVV10 in VASP. The learned potential PET-MAD ranked its faces and endings, and with D3 chose the arrangement, and but for magnetic metals and some other magnets set the film's thinning and inner displacements and each slab's far face, which DFT holds as they are. r²SCAN+rVV10 in our DFT code (PAW, 480 eV, dipole correction) relaxed up to 6 Å on each side of the interface, and the same atoms of each slab alone, for up to three pairs of endings. The values are those of the pair with the highest work of separation less the cost of its two cuts, which is the potential's less what the bare slabs gain in DFT.", "check_against_measurements": {"summary": "The works were compared with published values for 30 pairs. The 6 pairs of solid elements, whose values rest on estimated surface energies, were 0.27 J/m² off (root mean square), but the 24 of a metal on a carbide, nitride or boride, mostly measured as liquid drops and then raised by 28% (the median by which the solid metals' calculated surface energies exceed their liquids' measured surface tensions), were 1.3 J/m² too high on average, and their differences hardly beat predicting none (1.15 against 1.26 J/m²). The work functions of 41 faces, nearly all of elements, were 0.31 eV off, and 0.11 eV too low on average. Works between other compounds, and the distance, are unchecked. About a fifth of the library was added after this comparison: most of its magnets, ordered alloys and semimetals, every crystal of over 24 atoms, and those with Pr, Nd or a noble gas.", "properties": {"work of separation": {"bar": "missed, with an error in a change of 1.18 J/m², against a bar of 0.45 and 1.44 for predicting no change", "least_change_taken_as_resolved": "1.45 J/m²"}, "contact potential": {"bar": "missed, with an error in a change of 0.41 eV, against a bar of 0.30 and 0.82 for predicting no change", "least_change_taken_as_resolved": "0.45 eV"}}}, "warnings": ["The 4f electrons of Nd are held in the core, as for a trivalent atom, by pslibrary's PAW files with an added f projector that was set by agreement with VASP.", "Nothing tests how far the two crystals would react in time, or whether this interface could be grown. Other faces, endings or oxygen contents can give very different values."], "substrate": {"formula": "Ni3Sn4", "space_group": "C2/m", "lattice_lengths_A": [12.135, 4.041, 5.201], "face": "(001)", "cells_in_the_ending": 1, "outer_planes_before_relaxing": "NiSn, Sn at 0.7 Å, Ni at 1.7 Å, Sn at 2.6 Å", "on_the_relaxed_bare_face": "each element's outermost atom lies at a depth of 0.0 Å for Sn and 0.1 Å for Ni", "bare_work_function_eV": 4.43}, "film": {"formula": "NdSe", "space_group": "Fm-3m", "lattice_lengths_A": [5.956, 5.956, 5.956], "face": "(100)", "cells_in_the_ending": 1, "outer_planes_before_relaxing": "NdSe, NdSe at 3.0 Å", "on_the_relaxed_bare_face": "each element's outermost atom lies at a depth of 0.0 Å for Se and 0.4 Å for Nd", "note": "The lattice lengths are the unstrained crystal's, and the bare levels the strained film's.", "bare_work_function_eV": 2.59}, "fit": "4 cells of NdSe(100) on 3 of Ni₃Sn₄(001), with [01-1] along [1-30], in 73.6 Å² and 95 atoms; the film is strained by +1.9% and +1.8% in the plane and −0.2% along its normal", "values": {"work_of_separation_J_per_m2": 1.55, "shortest_distance_across_A": 2.47, "contact_potential_eV": -1.84}, "standard_errors": {}, "definitions": {"work_of_separation_J_per_m2": "The energy to part the interface into two relaxed slabs, with the film still strained.", "shortest_distance_across_A": "The shortest distance between an atom of the substrate and one of the film.", "contact_potential_eV": "The film's work function less the substrate's, on the bare faces that join."}, "search": ["the learned potential PET-MAD, with D3's dispersion, relaxed 32 placings, and has a work of separation of 1.58 J/m² for this one", "Ni₃Sn₄ ends, before relaxing and in one cell of its face, in NiSn, Sn at 0.7 Å, Ni at 1.7 Å, Sn at 2.6 Å", "NdSe ends, before relaxing and in one cell of its face, in NdSe, NdSe at 3.0 Å", "the potential has no spin, and was given La in place of Nd"], "other_endings": [], "bonding": "shortest distance across 2.47 Å (Se–Ni, the film's atom first); contacts within 1.17 times their covalent radii and 0.7 Å of both atoms' shortest: Se–Ni 1.4 per nm² at 2.47 Å, Nd–Ni 2.7 per nm² at 2.75 Å, Nd–Sn 8.2 per nm² at 3.11–3.34 Å", "structure": {"cell_A": [[-6.061, -6.068, 0.0], [6.061, -6.068, 0.0], [0.0, 0.0, 38.4]], "symbols": "Ni Sn Sn Ni Sn Sn Ni Ni Sn Sn Ni Sn Sn Ni Ni Sn Sn Ni Sn Sn Ni Ni Sn Sn Ni Sn Sn Ni Ni Sn Sn Ni Sn Sn Ni Ni Sn Sn Ni Sn Sn Ni Ni Sn Sn Ni Sn Sn Ni Ni Sn Sn Ni Sn Sn Ni Ni Sn Sn Ni Sn Sn Ni Nd Se Nd Se Nd Se Nd Se Nd Se Nd Se Nd Se Nd Se Nd Se Nd Se Nd Se Nd Se Nd Se Nd Se Nd Se Nd Se", "substrate_atoms": 63, "positions_from_the_learned_potential_A": [[-2.02, -5.5, 6.67], [-0.0, -3.92, 6.58], [4.04, -7.1, 7.04], [-2.02, -3.33, 8.09], [-2.02, -5.7, 9.12], [-0.0, -2.87, 9.64], [4.04, -7.27, 9.81], [-0.0, -0.79, 11.44], [0.0, -5.15, 11.55], [-2.02, -2.36, 12.19], [-2.02, -4.7, 13.13], [0.0, -0.98, 14.07], [-0.0, -4.26, 14.7], [-2.02, -2.55, 14.82], [-0.03, -2.16, 16.48], [4.04, -6.53, 16.61], [-2.02, -3.69, 17.34], [-2.02, -6.08, 18.17], [-0.01, -2.26, 19.24], [-0.01, -5.56, 19.59], [-2.02, -3.8, 20.07], [2.02, -5.5, 6.67], [-2.02, -9.99, 6.58], [-4.04, -7.1, 7.04], [2.02, -3.33, 8.09], [2.02, -5.7, 9.12], [-2.02, -8.94, 9.64], [-4.04, -7.27, 9.81], [-2.02, -6.86, 11.44], [4.04, -5.15, 11.55], [2.02, -2.36, 12.19], [2.02, -4.7, 13.13], [-2.02, -7.05, 14.07], [4.04, -4.26, 14.7], [2.02, -2.55, 14.82], [-2.02, -8.21, 16.44], [-4.03, -6.53, 16.58], [2.0, -3.71, 17.09], [2.01, -6.05, 18.1], [-2.02, -8.48, 19.08], [4.04, -5.45, 19.65], [1.95, -3.91, 19.58], [-0.0, -11.57, 6.67], [2.02, -9.99, 6.58], [-0.0, -7.1, 7.04], [-0.0, -9.4, 8.09], [0.0, -11.77, 9.12], [2.02, -8.94, 9.64], [0.0, -7.27, 9.81], [2.02, -6.86, 11.44], [-4.04, -5.15, 11.55], [0.0, -8.43, 12.19], [0.0, -10.77, 13.13], [2.02, -7.05, 14.07], [-4.04, -4.26, 14.7], [0.0, -8.62, 14.82], [2.05, -8.23, 16.49], [-0.01, -6.53, 16.58], [0.03, -9.78, 17.09], [0.01, -12.12, 18.1], [2.03, -8.32, 19.24], [-4.03, -5.57, 19.59], [0.07, -9.98, 19.58], [-2.03, -10.02, 31.52], [1.0, -10.02, 31.82], [1.01, -10.03, 28.66], [-2.02, -10.03, 28.62], [-2.03, -10.03, 25.68], [1.01, -10.03, 25.51], [0.95, -10.0, 22.16], [-2.03, -10.0, 22.78], [1.0, -6.99, 31.52], [4.03, -6.99, 31.82], [4.04, -6.99, 28.66], [1.01, -6.99, 28.62], [1.0, -6.99, 25.64], [4.03, -7.0, 25.52], [4.04, -7.14, 22.32], [1.02, -6.99, 22.67], [-5.06, -6.99, 31.52], [-2.03, -6.99, 31.82], [-2.02, -6.99, 28.66], [-5.06, -6.99, 28.62], [-5.05, -6.99, 25.64], [-2.03, -6.98, 25.51], [-2.02, -6.96, 21.94], [-5.07, -6.99, 22.67], [-2.03, -3.95, 31.52], [1.0, -3.95, 31.82], [1.01, -3.96, 28.66], [-2.02, -3.96, 28.62], [-2.03, -3.97, 25.61], [1.0, -3.96, 25.51], [1.06, -3.93, 22.17], [-2.02, -4.03, 22.55]], "relaxed_positions_A": [[-2.02, -5.5, 6.67], [-0.0, -3.92, 6.58], [4.04, -7.1, 7.04], [-2.02, -3.33, 8.09], [-2.02, -5.7, 9.12], [-0.0, -2.87, 9.64], [4.04, -7.27, 9.81], [0.0, -0.79, 11.44], [0.0, -5.15, 11.55], [-2.02, -2.36, 12.19], [-2.02, -4.7, 13.13], [0.0, -0.98, 14.07], [0.0, -4.26, 14.7], [-2.02, -2.55, 14.82], [-0.03, -2.15, 16.5], [4.04, -6.51, 16.61], [-2.02, -3.69, 17.36], [-2.02, -6.1, 18.17], [0.01, -2.26, 19.24], [-0.02, -5.57, 19.6], [-2.02, -3.71, 20.08], [2.02, -5.5, 6.67], [-2.02, -9.99, 6.58], [-4.04, -7.1, 7.04], [2.02, -3.33, 8.09], [2.02, -5.7, 9.12], [-2.02, -8.94, 9.64], [-4.04, -7.27, 9.81], [-2.02, -6.86, 11.44], [4.04, -5.15, 11.55], [2.02, -2.36, 12.19], [2.02, -4.7, 13.13], [-2.02, -7.05, 14.07], [4.04, -4.26, 14.7], [2.02, -2.55, 14.82], [-2.02, -8.22, 16.47], [-4.02, -6.51, 16.59], [1.98, -3.72, 17.09], [2.0, -6.06, 18.1], [-2.02, -8.49, 19.12], [4.04, -5.5, 19.62], [1.96, -3.94, 19.57], [-0.0, -11.57, 6.67], [2.02, -9.99, 6.58], [-0.0, -7.1, 7.04], [-0.0, -9.4, 8.09], [0.0, -11.77, 9.12], [2.02, -8.94, 9.64], [0.0, -7.27, 9.81], [2.02, -6.86, 11.44], [-4.04, -5.15, 11.55], [0.0, -8.43, 12.19], [0.0, -10.77, 13.13], [2.02, -7.05, 14.07], [-4.04, -4.26, 14.7], [0.0, -8.62, 14.82], [2.05, -8.21, 16.5], [-0.02, -6.51, 16.59], [0.04, -9.78, 17.09], [0.02, -12.13, 18.1], [2.01, -8.33, 19.24], [-4.02, -5.57, 19.6], [0.07, -10.01, 19.57], [-2.03, -10.01, 31.34], [1.0, -10.01, 31.64], [1.01, -10.01, 28.48], [-2.03, -10.01, 28.44], [-2.03, -10.01, 25.58], [1.01, -10.01, 25.4], [0.97, -9.96, 22.17], [-2.03, -9.95, 22.73], [1.0, -6.98, 31.34], [4.03, -6.98, 31.64], [4.04, -6.98, 28.48], [1.01, -6.98, 28.44], [0.99, -6.98, 25.57], [4.04, -6.98, 25.4], [4.04, -7.09, 22.3], [1.03, -6.96, 22.65], [-5.06, -6.98, 31.34], [-2.03, -6.98, 31.64], [-2.02, -6.98, 28.48], [-5.06, -6.98, 28.44], [-5.04, -6.98, 25.57], [-2.03, -6.97, 25.37], [-2.02, -6.92, 21.92], [-5.08, -6.96, 22.65], [-2.03, -3.94, 31.34], [1.0, -3.94, 31.64], [1.01, -3.95, 28.48], [-2.03, -3.95, 28.44], [-2.03, -3.95, 25.55], [1.0, -3.95, 25.4], [1.04, -3.89, 22.17], [-2.02, -3.98, 22.54]], "largest_force_eV_per_A": 0.039}, "run_times": ["structure search with the learned potential PET-MAD and D3 (95 atoms): 100 s on 16 vCPUs (AMD EPYC).", "r²SCAN+rVV10 relaxation of a slab in our DFT code, 3 runs (32 to 95 atoms): 58 to 208 s each on 16 vCPUs (AMD EPYC, Intel Xeon).", "r²SCAN+rVV10 single point of a slab in our DFT code, 3 runs (32 to 95 atoms): 26 to 166 s each on 16 vCPUs (AMD EPYC)."]}